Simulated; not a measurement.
{"formula": "Mo3Zn3N", "space_group": "Fd-3m", "property": "relaxed structure and formation energy", "method": {"name": "r²SCAN", "program": "dft", "known_error": "On alloys and other crystals with few anions or none in our tests, it missed measured formation enthalpies by 0.05 eV per atom and volumes by 1.5% on average. Its competing phases and elements may have used one too. Put on one zero, their energies agreed within 0.13 meV per atom in nine of ten, but about one magnetic run in fifty ended in another state."}, "notes": ["A learned potential took the relaxation's first steps, and DFT finished it. No distortion of lower symmetry was looked for, except any that an order of spins or orbitals brings, so the crystal may be unstable against one.", "The hull is built from a list of measured and predicted phases of these elements, in the same method. Most of those were relaxed by a learned potential and then loosely by DFT, which in a few left the potential's cell as it was.", "In our tests the cohesive energies of 22 transition metals missed by 0.4 eV per atom on average, and a compound carries its elements' errors in proportion.", "The states at the Fermi level are averaged over about 0.1 eV.", "A label such as Zn1 counts that element's sites, in the structure's order.", "The formation energy is relative to bcc Mo, hcp Zn and N₂ molecules.", "Our list of phases has no other structure of this formula, so none was compared."], "values": {"formation_energy_eV_per_atom": -0.226, "energy_above_hull_meV_per_atom": 0, "cohesive_energy_eV_per_atom": 3.95, "band_gap_eV": 0.0, "states_at_fermi_level_per_eV_per_atom": 0.54, "unenhanced_sommerfeld_coefficient_mJ_per_K2_per_mol_of_atoms": 1.26, "density_g_per_cm3": 9.28, "volume_Å3_per_atom": 12.73, "magnetic_order": "none", "dimensions_of_bonding": 3, "is_polar": false, "nearest_neighbours_Å": {"Mo–N": 2.13, "Zn–Zn": 2.44}, "neighbours": {"Mo": "2 N at 2.13 Å (139° apart), 6 Zn (2 at 2.65, 2 at 2.86 and 2 at 2.87 Å) and 8 Mo (4 at 2.96 and 4 at 3.05 Å)", "Zn1": "6 Zn at 2.44 Å and 6 Mo at 2.87 Å [icosahedron]", "Zn2": "6 Zn (3 at 2.44 and 3 at 2.68 Å) and 6 Mo (3 at 2.65 and 3 at 2.86 Å) [icosahedron]", "N": "6 Mo at 2.13 Å [NMo₆ octahedron]"}, "lowest_mixture_of_other_formulas": [{"formula": "MoZn3", "space_group": "Pm-3m", "share_of_atoms": 0.571, "formation_energy_eV_per_atom": -0.078, "structure_is_from": "OQMD"}, {"formula": "Mo5N6", "space_group": "P6_3/mcm", "share_of_atoms": 0.262, "formation_energy_eV_per_atom": -0.595, "structure_is_by_analogy": true}, {"formula": "Mo", "share_of_atoms": 0.167}], "energy_above_that_mixture_meV_per_atom": -26}, "structure": {"origin_choice": 2, "cell": {"a": 11.255}, "sites": [["Mo", "48f", 0.4333, 0.125, 0.125], ["Zn", "16c", 0, 0, 0], ["Zn", "32e", 0.2093, 0.2093, 0.2093], ["N", "16d", 0.5, 0.5, 0.5]], "relaxed_in": "r²SCAN", "before_relaxation": {"source": "a calculated one from the Alexandria database", "space_group": "Fd-3m", "origin_choice": 2, "cell": {"a": 11.364}, "sites": [["Mo", "48f", 0.4347, 0.125, 0.125], ["Zn", "16c", 0, 0, 0], ["Zn", "32e", 0.2098, 0.2098, 0.2098], ["N", "16d", 0.5, 0.5, 0.5]]}}, "notes_on_the_results": {"notes": ["The relaxed crystal is itself among the listed phases, one from Alexandria.", "No lower state came from starting with parallel or opposed spins. The first, coarse run had moments, which died in the relaxation."]}, "run_times": {"relaxation_and_ground_state": ["The learned potential PET-MAD, first guess at the structure, which DFT may not use (28 atoms): 10 s on 4 vCPUs (Intel Xeon).", "r²SCAN single point, 7 runs (28 atoms): from 8 s (5×5×5 k-mesh, light settings) to 45 s (5×5×5 k-mesh, spin-polarised, light settings) on 4 vCPUs, summing to 3.1 min.", "r²SCAN single point, 6 runs (spin-polarised, light settings): from 8 s (28 atoms, 5×5×5 k-mesh) to 88 s (56 atoms, 64 k-points) on 16 vCPUs, summing to 2.6 min.", "r²SCAN relaxation, 2 runs (28 atoms, 5×5×5 k-mesh, spin-polarised, 5 steps): 43 to 64 s each on 4 vCPUs.", "r²SCAN single point with band energies (28 atoms, 5×5×5 k-mesh, bands at 47 k-points): 15 s on 16 vCPUs (AMD EPYC).", "Together these used 67 vCPU-minutes."]}}